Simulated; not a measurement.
{"material": "amorphous As₂₂Ge₆Te₇₂", "family": "selector and phase-change alloys", "design": {"base": "Te", "second": "As", "second_percent": 22, "third": "Ge", "third_percent": 6, "fourth": null, "fourth_percent": 0}, "nominal_atomic_percent": {"As": 22.0, "Ge": 6.0, "Te": 72.0}, "method": "One cell of this glass, which learned potentials quenched from the melt and DFT then relaxed. One cell's values scatter about the glass's. The melts were cooled under a load, which was chosen to bring six trial glasses near their measured densities. So fast a quench leaves more disorder than a real glass has, and the composition may really crystallise or unmix. The cells were relaxed in r²SCAN+rVV10 at one k-point, without spin, first by VASP and then more tightly by our DFT code, which moved this cell's atoms by up to 0.95 Å. The density, the neighbours, the spectrum and HSE06's levels are our DFT code's, of the cells as it left them. The moduli, the formation energy and any dielectric constant are VASP's, of the cells as VASP had left them. A cell counts as relaxed if no force is over 0.15 eV/Å. A learned potential proposes how the ions follow a strain or a field, and directions in which it slides are pinned. That can leave one cell's modulus a fifth too high. The moduli are Voigt's averages, an upper bound. Neighbours are counted within 0.4 Å of the sum of their covalent radii but not across four-membered rings, and their means are over the atoms. The mean bond length averages each kind of bond's median. The formation energy is from the elements' crystals and molecules, whose runs had their own cutoff and k-meshes, with no correction. The electrons' responses are plain r²SCAN's. The spectrum is our DFT code's, of independent electrons on a 2×2×2 mesh, with the empty bands raised by HSE06's shift. Tauc's line is fitted where α is 100,000 to 400,000 per cm. The index is at 1550 nm, from that spectrum alone. The index leaves out the defects' absorption, below the Tauc gap or under 0.25 eV in r²SCAN. From that cut up to the foot of the range of Tauc's fit, or to 0.2 eV above the cut if that is higher, ε₂ is capped by a curve of Tauc's form, (1 − cut/E)², which is scaled to meet the spectrum there, so that ε₂ falls to zero with no step. That shape is a choice. The cut, and the share of ε₂ that the cap keeps, are the whole glass's. A nearly gapless cell's index can be a fifth from the others'. In plain r²SCAN this cell's gap is 0.26 eV at Γ, but 0.03 eV on the spectrum's mesh, so a gap at Γ overstates its band gap.", "check_against_measurements": {"summary": "Against measurements on chalcogenide films and glasses, this method's mean error, and its root-mean-square error in a change, were: density 3% low and 4% (32 cases, and 1 with no value); Young's modulus 14% low and 20% (32 cases); index 7% high and 11% (18 cases); dielectric constant κ 4% high and 24% (8 cases, and 2 with no value); Tauc gap 22% low and 29% (27 cases). Over amorphous materials of all sorts, they were 1% high and 2% for 50 bond lengths, and 1% high and 13% for 53 coordination numbers. Between like materials the Tauc gap did no better than predicting no change. There were too few cases to judge dielectric constant κ. No formation energy or thermal conductivity was compared. The check didn't have the cap on the spectrum, or our DFT code's relaxation, spectra and levels, so the errors with those are untested.", "properties": {"density": {"bar": "met", "least_change_taken_as_resolved": "10%"}, "Young's modulus": {"bar": "missed, with an error in a change of 20%, against a bar of 13% and 44% for predicting no change", "least_change_taken_as_resolved": "22%"}, "refractive index": {"bar": "missed, with an error in a change of 11%, against a bar of 3.5% and 22% for predicting no change", "least_change_taken_as_resolved": "13%"}, "mean bond length": {"bar": "missed, with an error in a change of 2.7% among films, against a bar of 2% and 22% for predicting no change", "least_change_taken_as_resolved": "4%"}, "mean coordination number": {"bar": "missed, with an error in a change of 13% (15% among films), against a bar of 10% and 69% for predicting no change", "least_change_taken_as_resolved": "17%"}}, "failed": {"Tauc gap, between like materials": "an error in a change of 29%, against a bar of 9% and 24% for predicting no change"}}, "atoms_in_the_cell": {"As": 22, "Ge": 6, "Te": 72}, "density_g_per_cm3": 5.42, "youngs_modulus_gpa": null, "mean_coordination": 2.4, "mean_bond_length_angstrom": 2.689, "formation_energy_ev_per_atom": 0.106, "refractive_index": 4.208, "tauc_gap_ev": 0.842, "bulk_modulus_gpa": null, "shear_modulus_gpa": null, "hse06_gap_between_levels_at_gamma_ev": 0.341, "failures": ["It gave no response to a field. As VASP had left it, its gap in r²SCAN is under 0.25 eV, which is too narrow for a finite field."], "structure_from_the_learned_potential": {"cubic_cell_side_angstrom": 14.969, "positions_angstrom": {"As": [[6.489, 14.456, 4.308], [10.437, 1.592, 3.376], [9.277, 14.093, 0.738], [9.3, 10.596, 2.593], [8.654, 3.054, 0.276], [5.749, 6.514, 1.238], [1.128, 0.23, 11.757], [12.852, 11.429, 1.87], [1.461, 7.244, 8.826], [2.688, 3.334, 9.564], [10.258, 1.011, 7.683], [12.731, 0.73, 0.391], [14.434, 2.461, 14.664], [8.208, 5.965, 6.5], [2.734, 2.094, 11.759], [6.006, 10.064, 14.09], [7.83, 13.284, 8.069], [5.322, 14.851, 6.421], [11.446, 8.33, 0.35], [4.123, 6.898, 4.479], [1.306, 0.722, 4.379], [9.159, 3.691, 6.899]], "Ge": [[0.801, 10.082, 6.374], [4.742, 0.156, 2.678], [0.089, 5.698, 11.783], [12.334, 2.211, 4.792], [14.893, 11.889, 9.335], [3.545, 12.156, 4.329]], "Te": [[14.569, 7.796, 6.887], [10.074, 4.228, 9.987], [5.911, 8.566, 5.556], [9.863, 11.732, 7.39], [8.38, 2.692, 4.492], [7.127, 2.558, 8.319], [0.4, 11.677, 11.984], [13.939, 11.921, 6.081], [12.315, 4.389, 6.266], [11.084, 3.14, 1.304], [14.623, 9.754, 0.739], [1.436, 0.813, 0.291], [3.214, 12.133, 12.197], [11.923, 2.327, 9.204], [12.794, 9.469, 8.876], [3.349, 2.214, 3.516], [5.801, 8.947, 2.221], [0.773, 14.738, 9.199], [3.723, 13.683, 9.542], [14.42, 2.268, 12.015], [2.349, 9.843, 4.29], [11.25, 10.603, 11.037], [5.829, 0.699, 0.382], [10.137, 7.593, 7.296], [0.311, 4.678, 9.277], [4.986, 0.994, 10.937], [1.377, 4.815, 0.936], [2.412, 8.005, 13.569], [10.085, 13.086, 3.012], [2.144, 10.493, 8.552], [5.067, 2.48, 6.318], [3.449, 10.549, 14.665], [8.83, 9.753, 9.978], [9.291, 6.848, 1.087], [9.675, 14.28, 9.658], [2.814, 13.899, 6.141], [8.806, 9.89, 5.642], [14.445, 12.811, 3.478], [5.599, 8.093, 12.362], [12.371, 0.086, 6.323], [3.154, 13.196, 2.005], [3.791, 5.507, 10.535], [3.257, 5.618, 6.597], [0.917, 2.252, 6.54], [6.263, 3.352, 12.454], [13.208, 5.9, 2.23], [6.122, 11.89, 4.658], [11.74, 6.502, 9.443], [9.248, 5.202, 13.861], [14.602, 13.672, 0.121], [5.75, 5.074, 3.448], [10.736, 12.798, 13.911], [6.951, 12.84, 0.718], [9.605, 10.227, 14.858], [12.861, 5.182, 13.094], [2.301, 5.036, 13.123], [14.809, 8.078, 2.927], [6.529, 5.734, 8.543], [8.313, 7.768, 11.888], [6.133, 11.988, 9.722], [1.174, 4.587, 5.028], [11.436, 6.22, 4.344], [11.542, 0.515, 13.008], [3.084, 7.023, 1.33], [5.729, 8.431, 8.354], [0.386, 8.221, 11.102], [11.849, 7.844, 12.71], [14.288, 2.25, 3.069], [11.637, 9.734, 3.484], [6.572, 12.421, 12.717], [8.76, 1.71, 12.96], [4.91, 3.442, 14.842]]}}, "structure_relaxed_by_dft": {"cubic_cell_side_angstrom": 15.115, "positions_angstrom": {"As": [[6.219, 14.444, 4.045], [10.489, 1.611, 3.245], [9.589, 14.119, 0.876], [9.387, 10.653, 3.089], [8.676, 3.382, 0.14], [5.32, 6.099, 1.086], [1.379, 0.346, 11.86], [12.962, 11.653, 2.254], [1.668, 7.229, 8.922], [2.895, 3.433, 9.649], [10.59, 1.18, 7.751], [12.616, 0.728, 0.197], [14.505, 2.314, 14.734], [8.291, 5.934, 6.328], [2.854, 2.321, 11.884], [6.54, 9.74, 14.54], [8.124, 13.837, 7.909], [5.396, 14.77, 6.336], [11.943, 8.39, 0.542], [3.947, 6.765, 4.581], [1.097, 0.688, 4.484], [9.136, 3.592, 6.802]], "Ge": [[0.673, 10.173, 6.829], [4.345, 15.108, 2.599], [0.237, 5.786, 11.867], [12.387, 2.13, 4.708], [0.125, 12.025, 10.123], [3.313, 12.235, 4.387]], "Te": [[14.893, 7.72, 7.0], [9.885, 4.12, 10.12], [5.835, 8.484, 5.401], [9.945, 12.045, 7.199], [8.378, 2.459, 4.501], [7.125, 2.553, 8.278], [1.323, 11.756, 12.609], [13.641, 11.639, 6.497], [12.337, 4.389, 6.089], [11.089, 3.32, 1.308], [14.796, 10.098, 1.148], [1.226, 0.514, 15.073], [4.37, 12.523, 12.567], [12.07, 2.64, 9.331], [12.722, 9.27, 8.883], [3.121, 2.113, 3.53], [6.161, 8.52, 1.81], [0.81, 14.642, 9.393], [4.151, 14.21, 9.654], [14.522, 2.078, 12.047], [2.223, 9.911, 4.76], [11.419, 10.756, 10.891], [5.681, 0.691, 0.48], [10.128, 7.586, 7.364], [0.473, 4.811, 9.392], [5.224, 1.423, 11.255], [1.103, 5.336, 0.599], [2.193, 9.041, 12.956], [10.01, 13.21, 3.319], [2.147, 10.724, 8.878], [5.084, 2.261, 6.36], [4.223, 10.883, 14.862], [8.914, 10.017, 10.055], [9.54, 7.103, 0.799], [10.07, 14.485, 9.565], [2.891, 13.89, 6.361], [8.686, 10.146, 5.63], [14.42, 12.843, 4.168], [5.936, 8.085, 12.598], [12.473, 0.069, 6.31], [2.463, 13.338, 2.196], [4.005, 5.632, 10.532], [3.412, 5.46, 6.787], [0.816, 2.18, 6.666], [6.037, 3.604, 13.27], [13.498, 5.986, 2.267], [5.879, 11.88, 4.284], [11.363, 6.552, 9.661], [9.641, 5.337, 13.779], [14.203, 13.724, 14.658], [5.618, 5.057, 3.482], [11.065, 12.735, 14.214], [7.259, 12.932, 0.573], [10.098, 10.156, 14.823], [13.099, 5.222, 13.036], [2.523, 5.691, 13.139], [14.951, 8.193, 3.194], [6.637, 5.85, 8.417], [8.52, 7.778, 11.699], [6.495, 12.592, 9.579], [1.003, 4.671, 5.539], [11.286, 5.974, 4.094], [11.434, 1.081, 12.963], [2.954, 7.26, 1.35], [5.758, 8.538, 8.156], [0.191, 8.314, 11.035], [12.291, 7.884, 13.035], [14.365, 2.067, 3.034], [11.794, 9.687, 3.568], [7.282, 12.879, 12.85], [8.739, 1.411, 13.505], [4.142, 3.038, 0.066]]}}, "structure_as_vasp_had_left_it": {"cubic_cell_side_angstrom": 15.119, "positions_angstrom": {"As": [[6.28, 14.488, 4.076], [10.458, 1.645, 3.282], [9.485, 14.082, 0.807], [9.43, 10.569, 2.949], [8.634, 3.448, 0.197], [5.5, 6.325, 1.147], [1.185, 0.34, 12.058], [12.999, 11.652, 2.259], [1.879, 7.046, 8.866], [2.993, 3.133, 9.859], [10.52, 1.102, 7.769], [12.505, 0.718, 0.328], [14.428, 2.287, 14.908], [8.434, 5.99, 6.4], [2.686, 2.29, 12.169], [6.564, 10.089, 13.875], [8.083, 13.639, 7.954], [5.439, 14.794, 6.365], [11.991, 8.385, 0.624], [3.936, 6.833, 4.536], [1.126, 0.697, 4.482], [9.231, 3.62, 6.898]], "Ge": [[0.7, 10.208, 6.889], [4.397, 15.067, 2.592], [0.208, 5.945, 11.749], [12.375, 2.124, 4.75], [0.04, 12.299, 9.999], [3.408, 12.216, 4.418]], "Te": [[14.992, 7.746, 7.077], [10.037, 4.159, 10.153], [5.866, 8.524, 5.278], [9.937, 11.926, 7.09], [8.392, 2.558, 4.575], [7.196, 2.574, 8.362], [1.044, 11.969, 12.487], [13.609, 11.573, 6.502], [12.372, 4.354, 6.186], [11.031, 3.381, 1.344], [14.845, 10.079, 1.16], [1.126, 0.438, 15.106], [3.833, 12.504, 12.379], [12.079, 2.476, 9.364], [12.947, 9.345, 9.035], [3.163, 2.094, 3.486], [5.904, 8.777, 1.937], [0.96, 14.929, 9.376], [3.881, 14.256, 9.638], [14.474, 2.243, 12.201], [2.283, 9.92, 4.839], [11.222, 10.716, 10.784], [5.705, 0.537, 0.411], [10.314, 7.645, 7.42], [0.472, 4.813, 9.359], [5.025, 1.456, 11.222], [1.086, 5.285, 0.644], [2.631, 8.384, 13.48], [10.01, 13.151, 3.21], [2.118, 10.936, 8.928], [5.13, 2.285, 6.475], [4.167, 10.865, 14.705], [8.831, 9.855, 9.645], [9.552, 7.171, 0.989], [10.078, 14.324, 9.538], [2.901, 13.994, 6.275], [8.709, 9.978, 5.544], [14.421, 12.853, 4.187], [5.806, 8.187, 12.218], [12.427, 0.014, 6.308], [2.581, 13.23, 2.186], [4.047, 5.462, 10.537], [3.402, 5.405, 6.666], [0.863, 2.246, 6.627], [6.044, 3.614, 13.239], [13.517, 6.025, 2.335], [5.993, 11.91, 4.395], [11.551, 6.564, 9.671], [9.575, 5.492, 13.922], [14.004, 13.693, 14.702], [5.503, 5.035, 3.425], [11.043, 12.782, 14.141], [7.223, 12.77, 0.503], [10.153, 10.2, 14.938], [13.129, 5.335, 12.992], [2.442, 5.444, 13.17], [15.034, 8.215, 3.239], [6.611, 5.87, 8.359], [8.527, 7.896, 11.621], [6.396, 12.427, 9.574], [1.088, 4.626, 5.236], [11.332, 5.983, 4.214], [11.361, 1.01, 13.094], [2.999, 7.29, 1.276], [5.771, 8.557, 8.124], [0.748, 8.431, 11.058], [12.214, 7.962, 13.107], [14.392, 2.217, 3.104], [11.821, 9.696, 3.61], [7.127, 12.578, 12.693], [8.64, 1.649, 13.384], [4.307, 2.996, 0.166]]}}, "notes_on_the_results": {"why_null": "Values of youngs_modulus_gpa, bulk_modulus_gpa and shear_modulus_gpa that aren't known to be sound are left out."}, "run_times": ["melt and quench on a learned NEP in LAMMPS, and an anneal on PET-MAD-S 1.6, 6 runs (100 atoms): 648 to 704 s each on 4 vCPUs (Intel Xeon).", "r²SCAN+rVV10 relaxation in our DFT code, 6 runs (100 atoms): 101 to 273 s each on 8 vCPUs (AMD EPYC, Intel Xeon).", "r²SCAN optical spectrum and HSE06 levels in our DFT code, 6 runs (100 atoms): 128 to 411 s each on 16 vCPUs (AMD EPYC, Intel Xeon)."]}